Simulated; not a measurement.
{"formula": "PrZn3P3", "space_group": "P6_3/mmc", "property": "dielectric response", "method": {"name": "r²SCAN perturbation theory, at 0 K", "program": "our DFT code", "known_error": "In our tests against measurements, in r²SCAN, electronic permittivities of main-group and closed-shell compounds were typically 4% too high (65 crystals), but no tested crystal had 4f in the core without being an oxide."}, "notes": ["The indices and the reflectance, at normal incidence, hold well below the gap and above the vibrations, and the polarisability is by Clausius and Mossotti's relation. A single permittivity is a mean over directions, and the single index and the reflectance follow from the mean electronic permittivity. The principal indices are listed lowest first, and the birefringence is their spread.", "Tensors have x along a and y in the plane of a and b, and a Born tensor is that of the atom at its site's listed position, with a row for each direction of the field. An element's sites are numbered in the structure's order.", "The listed frequencies are harmonic, at Γ and transverse, with each degenerate set given once, and a negative one is imaginary. Stability away from Γ wasn't calculated.", "The remaining notes are on the crystal's structure and ground state.", "Pr is calculated as trivalent, with its 4f electrons held in the core, so their moment and levels are left out. Its PAW file is pslibrary's, regenerated with an added f projector that was set by agreement with VASP."], "caution": "Some of these results are doubtful; see the notes after them.", "structure": {"cell": {"a": 4.032, "c": 20.11}, "sites": [["Pr", "2a", 0, 0, 0], ["Zn", "2c", "1/3", "2/3", 0.25], ["Zn", "4f", "1/3", "2/3", 0.6308], ["P", "2d", "1/3", "2/3", 0.75], ["P", "4f", "1/3", "2/3", 0.0895]], "relaxed_in": "r²SCAN", "starting_structure": "a measured one from the Crystallography Open Database"}, "values": {"static_permittivity": null, "electronic_permittivity": 12.9, "ionic_permittivity": null, "refractive_index": 3.59, "principal_refractive_indices": [3.562, 3.562, 3.64], "birefringence": 0.077, "reflectance_below_the_gap": 0.318, "electronic_polarisability_Å3_per_formula_unit": 27.0, "static_permittivity_tensor": null, "electronic_permittivity_tensor": [[12.7, 0, 0], [0, 12.7, 0], [0, 0, 13.2]], "born_charges_e": [{"site": "Pr", "mean": 4.26, "tensor": [[4.42, 0, 0], [0, 4.42, 0], [0, 0, 3.96]]}, {"site": "Zn1", "mean": 1.83, "tensor": [[1.91, 0, 0], [0, 1.91, 0], [0, 0, 1.68]]}, {"site": "Zn2", "mean": 2.08, "tensor": [[1.79, 0, 0], [0, 1.79, 0], [0, 0, 2.66]]}, {"site": "P1", "mean": -2.81, "tensor": [[-2.07, 0, 0], [0, -2.07, 0], [0, 0, -4.27]]}, {"site": "P2", "mean": -3.72, "tensor": [[-3.91, 0, 0], [0, -3.91, 0], [0, 0, -3.34]]}], "infrared_active_frequencies_cm-1": [-23, 49, 98, 149, 209, 248, 330, 339], "permittivity_that_each_adds": null, "other_optical_frequencies_cm-1": [-21, 34, 57, 76, 84, 86, 101, 104, 171, 186, 248, 272, 272, 272, 273, 279, 330, 351], "highest_polar_longitudinal_frequency_cm-1": 351}, "ground_state": {"method": "r²SCAN", "program": "our DFT code", "energy_above_hull_meV_per_atom": 0, "magnetic_order_without_4f_moments": "none"}, "notes_on_the_results": {"notes": ["The least direct gap is only 1.19 eV in r²SCAN, whose gaps are usually too narrow, so the electronic permittivity and the figures that grow with it may be too large. In our tests r²SCAN's ε∞ was 7% above measurement in GaAs, but 29% in Cu₂O, whose band edge has d states.", "The static permittivity is too unsure to count as a result. A vibration at Γ is imaginary, at 23i cm⁻¹, so in r²SCAN the crystal would distort, unless zero-point motion or heat holds it. The ions' response holds only at a minimum. Moving the atoms along the vibration at 23i cm⁻¹ would lower the space group to Ama2 or Amm2, or further, depending on how its components are combined. From the electrons and the real vibrations alone, the static permittivity would be 21.3 in the plane of a and b and 40.6 along c, with a mean of 27.8.", "The lowest optical vibration's kinetic energy is 62% Zn and 32% P, and the highest one's 85% P and 15% Zn.", "By site, the lowest vibration's kinetic energy is 50% Zn1, 28% P1 and 12% Zn2.", "With so narrow a gap the electronic permittivity can be far off.", "The structure's symmetry forbids piezoelectricity.", "The remaining notes are on the crystal's structure and ground state.", "In r²SCAN, a gap as narrow as this crystal's is often half the real one, or less."]}, "run_times": {"this_property": ["Our DFT code, r²SCAN DFPT Γ-point phonons, permittivity and Born charges with their ground state (14 atoms, 128 k-points, 1,296-point k-mesh for the field's response in a reduced basis): 9.4 min on 16 vCPUs (AMD EPYC).", "Our DFT code, r²SCAN DFPT Γ-point phonons with their ground state (14 atoms, 432 k-points): 11 min on 16 vCPUs (AMD EPYC).", "Together these used 5.4 vCPU-hours."]}}